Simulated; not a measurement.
{"material": "amorphous Nb₂O₅ on monolayer WSe₂", "family": "amorphous insulators on monolayer channels", "design": {"channel": "WSe2", "host": "Nb", "guest": null, "share": 0.5, "nitrogen": 0}, "what": "one periodic stack of amorphous Nb₂O₅ and monolayer WSe₂, with two interfaces", "formula": "Nb34W12H8O89Se24", "method": "A stack is periodic, with one perfect trigonal prismatic sheet of 12 formula units between the two faces of a film of the insulator. The film was melted and quenched alone by the learned potential PET-MAD, with every mass set to 25 u, and four hydrogens on each face, which extra anions balance (two H₂O in an oxide). Restraints kept it within 21 Å, the anions apart, and each hydrogen on an anion near its face. That potential, with D3's dispersion, laid the sheet on the film and set the stack's height. Then r²SCAN+rVV10 relaxed its atoms for up to about eight steps at Γ, and r²SCAN at one other k-point lined up the sheet and the film's middle by the potentials at their atoms. The insulator's edges are medians over 6 cells of the glass alone, which PET-MAD quenched and r²SCAN relaxed. They are from PBE0 with 1/ε∞ of exact exchange, in one snapshot of PET-MAD's zero-point and 300 K vibrations. The sheet is cut from the 2H crystal, as r²SCAN+rVV10 relaxes that. Its edges are the free sheet's in HSE06, each moved as spin–orbit coupling moves r²SCAN's. The code is our DFT code, but for the crystal, the spin–orbit shifts and the glass's ε∞, which are VASP's.", "check_against_measurements": {"summary": "This method failed its check, against 20 barriers for holes by photoemission on MoS₂ and WS₂ of one or more layers. A change of insulator was 1.31 eV off (root mean square), where 0.5 was allowed and predicting no change gives 1.28. The values were 1.0 eV off, and the worst, one each of TiO₂ and ZnO, 2.5 eV. Three changes of channel on silica were 0.95 eV off, against 0.57. Six conduction edges by internal photoemission were from 0.4 eV too low to 1.4 eV too high. These figures are from before hydrogen was tethered to the anions in the melt. The channel's gap, which the barrier for electrons subtracts, is unchecked, as are the density, the permittivity and the bonds.", "properties": {}}, "caveats": ["The barriers rest on the dipoles of the film's faces, which the potential and the assumed amount of hydrogen set, and the standard errors leave that out. The potential feels no long-range field, and nothing keeps a film unpolarised. So a stack's barriers are for the film's middle, between faces whose own can differ by 2 eV. An insulator that is grown on a sheet may meet it quite differently, and its screening of the sheet's gap isn't included.", "A stack has a gap if r²SCAN gives it over 0.3 eV at its one k-point. The others are averaged in, and the mean is unsound if they are the majority.", "By our own rule, a cell is partly crystallised if its cations' strongest Bragg peak is over half a perfect crystal's. Glassy ones have 0.15 to 0.4 of it, and some lie between.", "The hybrid's gaps of these glasses can miss those of real films by about 2 eV either way. Silica's is 9.9 eV against a measured 8.9 (Afanas'ev and Stesmans, 2000).", "The quick quench leaves defects in some films, such as molecules of water, or silicon with under four anions."], "this_stack": {"electron_barrier_ev": -0.49, "hole_barrier_ev": 3.995, "r2scan_gap_at_one_k_point_ev": 0.946}, "mean_of_all_stacks": {"electron_barrier_ev": -0.594, "hole_barrier_ev": 4.099, "percent_with_a_gap": 100.0}, "partly_crystallised": false, "strongest_bragg_peak_of_the_cations": 0.225, "closest_pair_across_without_hydrogen": {"atoms": "Se–O", "angstrom": 2.93}, "hydrogens_on_no_anion": 0, "oxygens_with_two_or_more_hydrogens": 0, "quench_ps": 15.0, "structure_from_learned_potential": {"lattice_angstrom": [[11.424, 0.0, 0.0], [-5.712, 9.894, 0.0], [0.0, 0.0, 26.572]], "sites_fractional": [["W", 0.1666, 0.687, 0.0574], ["Se", 0.8339, 0.3542, 0.9956], ["Se", 0.8341, 0.3535, 0.1206], ["W", 0.3352, 0.0207, 0.0582], ["Se", 0.9995, 0.6896, 0.9969], ["Se", 0.0015, 0.6869, 0.1212], ["W", 0.1671, 0.1868, 0.0584], ["Se", 0.8347, 0.854, 0.9961], ["Se", 0.8327, 0.8538, 0.1216], ["W", 0.334, 0.5204, 0.0574], ["Se", 0.0006, 0.1863, 0.9955], ["Se", 0.0015, 0.1879, 0.1209], ["W", 0.5013, 0.8533, 0.0576], ["Se", 0.1664, 0.5199, 0.9949], ["Se", 0.1671, 0.5207, 0.1194], ["W", 0.5011, 0.3534, 0.0577], ["Se", 0.1668, 0.0192, 0.9969], ["Se", 0.1693, 0.0219, 0.1214], ["W", 0.6669, 0.6874, 0.0583], ["Se", 0.3335, 0.3525, 0.9952], ["Se", 0.3346, 0.354, 0.1197], ["W", 0.8339, 0.0203, 0.0585], ["Se", 0.5012, 0.6867, 0.9949], ["Se", 0.4988, 0.6862, 0.1205], ["W", 0.6672, 0.1867, 0.0581], ["Se", 0.3341, 0.8537, 0.995], ["Se", 0.3341, 0.8527, 0.1193], ["W", 0.8338, 0.5209, 0.0585], ["Se", 0.5012, 0.1867, 0.9952], ["Se", 0.5006, 0.1871, 0.1207], ["W", 0.9999, 0.8542, 0.0595], ["Se", 0.6681, 0.5211, 0.9956], ["Se", 0.6664, 0.5201, 0.1208], ["W", 0.0002, 0.3531, 0.0577], ["Se", 0.6685, 0.0207, 0.9953], ["Se", 0.6664, 0.0198, 0.1208], ["O", 0.6372, 0.5639, 0.5715], ["O", 0.7837, 0.5998, 0.4797], ["Nb", 0.4149, 0.3842, 0.4341], ["Nb", 0.4154, 0.1749, 0.5253], ["O", 0.0631, 0.5201, 0.4999], ["O", 0.5157, 0.9854, 0.297], ["O", 0.6552, 0.9408, 0.7415], ["O", 0.2593, 0.2985, 0.8312], ["O", 0.2548, 0.2517, 0.718], ["Nb", 0.6011, 0.234, 0.6458], ["O", 0.0185, 0.7777, 0.5539], ["O", 0.135, 0.2947, 0.6299], ["O", 0.5983, 0.4736, 0.4054], ["O", 0.5306, 0.3445, 0.4872], ["O", 0.858, 0.746, 0.3889], ["O", 0.2081, 0.2378, 0.2355], ["Nb", 0.2076, 0.6074, 0.7404], ["O", 0.5464, 0.218, 0.5776], ["O", 0.9649, 0.6275, 0.323], ["O", 0.1153, 0.5271, 0.3968], ["O", 0.1429, 0.4228, 0.782], ["Nb", 0.2568, 0.6754, 0.6195], ["O", 0.8558, 0.4818, 0.8095], ["O", 0.1083, 0.6139, 0.7988], ["Nb", 0.7347, 0.9219, 0.5408], ["O", 0.8059, 0.3089, 0.626], ["O", 0.5326, 0.575, 0.4785], ["O", 0.0182, 0.1571, 0.4238], ["Nb", 0.0013, 0.8113, 0.3359], ["O", 0.3196, 0.4406, 0.3057], ["O", 0.7533, 0.8373, 0.4696], ["O", 0.8313, 0.8167, 0.5635], ["O", 0.2721, 0.7763, 0.5703], ["Nb", 0.8143, 0.6433, 0.5488], ["O", 0.4523, 0.0683, 0.4861], ["Nb", 0.9319, 0.4122, 0.5443], ["O", 0.7636, 0.0158, 0.6011], ["O", 0.7585, 0.6288, 0.7419], ["O", 0.0773, 0.9707, 0.4777], ["Nb", 0.2329, 0.5653, 0.4597], ["O", 0.2468, 0.0609, 0.5563], ["O", 0.2987, 0.7204, 0.2311], ["O", 0.4215, 0.1782, 0.6674], ["O", 0.2902, 0.2242, 0.4779], ["O", 0.9927, 0.5814, 0.8985], ["O", 0.3267, 0.9747, 0.2199], ["Nb", 0.8441, 0.0419, 0.7381], ["Nb", 0.0528, 0.948, 0.8252], ["O", 0.9767, 0.4577, 0.7166], ["Nb", 0.7033, 0.3947, 0.4431], ["O", 0.8866, 0.2958, 0.3374], ["O", 0.947, 0.0064, 0.7904], ["O", 0.864, 0.1992, 0.7755], ["O", 0.3065, 0.2501, 0.3852], ["O", 0.5994, 0.0893, 0.6769], ["O", 0.1796, 0.6922, 0.6853], ["O", 0.4309, 0.817, 0.6554], ["O", 0.9121, 0.1377, 0.6801], ["Nb", 0.3469, 0.9994, 0.2847], ["O", 0.0594, 0.185, 0.3267], ["Nb", 0.7073, 0.694, 0.4298], ["O", 0.3168, 0.471, 0.424], ["O", 0.0396, 0.0318, 0.6145], ["Nb", 0.9537, 0.38, 0.8008], ["Nb", 0.4875, 0.9145, 0.7127], ["Nb", 0.9621, 0.14, 0.6069], ["O", 0.3372, 0.7357, 0.4551], ["O", 0.0979, 0.0645, 0.8826], ["O", 0.6074, 0.2252, 0.4147], ["O", 0.9641, 0.2743, 0.558], ["O", 0.8503, 0.4663, 0.4005], ["O", 0.2747, 0.5006, 0.7047], ["O", 0.6007, 0.7237, 0.381], ["O", 0.1056, 0.9817, 0.3757], ["Nb", 0.9025, 0.1526, 0.3659], ["O", 0.9315, 0.8529, 0.2869], ["O", 0.214, 0.0541, 0.7885], ["O", 0.6289, 0.8132, 0.2751], ["O", 0.5698, 0.7579, 0.5556], ["O", 0.5211, 0.3017, 0.7608], ["O", 0.3581, 0.5777, 0.6112], ["O", 0.1018, 0.4988, 0.2909], ["O", 0.3792, 0.9849, 0.7354], ["O", 0.2998, 0.52, 0.5185], ["O", 0.7707, 0.9934, 0.3423], ["O", 0.1309, 0.9492, 0.6931], ["O", 0.3757, 0.7505, 0.757], ["O", 0.7879, 0.1477, 0.4231], ["Nb", 0.9855, 0.4875, 0.3499], ["Nb", 0.9083, 0.4808, 0.6573], ["O", 0.0144, 0.7903, 0.7717], ["O", 0.5379, 0.9362, 0.3954], ["Nb", 0.5657, 0.8339, 0.3395], ["O", 0.9643, 0.3531, 0.8647], ["O", 0.6518, 0.0029, 0.5037], ["O", 0.8535, 0.8889, 0.7026], ["Nb", 0.5884, 0.4603, 0.7316], ["O", 0.3903, 0.7049, 0.3241], ["O", 0.9386, 0.0494, 0.5356], ["O", 0.3833, 0.383, 0.5806], ["Nb", 0.2782, 0.576, 0.2713], ["Nb", 0.9185, 0.7723, 0.7124], ["O", 0.853, 0.5155, 0.578], ["O", 0.0617, 0.5199, 0.6109], ["O", 0.4658, 0.5068, 0.7722], ["Nb", 0.4743, 0.5685, 0.5457], ["Nb", 0.6093, 0.066, 0.444], ["O", 0.2938, 0.492, 0.2118], ["Nb", 0.2399, 0.2539, 0.3003], ["Nb", 0.282, 0.08, 0.7198], ["Nb", 0.3171, 0.4076, 0.6422], ["O", 0.1574, 0.8453, 0.8523], ["Nb", 0.9797, 0.655, 0.8372], ["Nb", 0.285, 0.3791, 0.7689], ["O", 0.7016, 0.4081, 0.6808], ["O", 0.4862, 0.4534, 0.6753], ["O", 0.3497, 0.1609, 0.2989], ["Nb", 0.1436, 0.1035, 0.4273], ["Nb", 0.0493, 0.9513, 0.5498], ["O", 0.9151, 0.7727, 0.8568], ["O", 0.781, 0.3445, 0.4985], ["O", 0.9205, 0.66, 0.6613], ["O", 0.1926, 0.8639, 0.314], ["H", 0.7247, 0.8476, 0.2702], ["H", 0.5649, 0.9984, 0.266], ["H", 0.3046, 0.803, 0.2182], ["H", 0.2696, 0.3962, 0.2156], ["H", 0.2044, 0.2251, 0.8547], ["H", 0.1243, 0.0489, 0.9156], ["H", 0.2394, 0.8678, 0.8343], ["H", 0.9823, 0.49, 0.8967]]}, "structure_after_r2scan": {"lattice_angstrom": [[11.424, 0.0, 0.0], [-5.712, 9.894, 0.0], [0.0, 0.0, 26.572]], "sites_fractional": [["W", 0.1728, 0.7083, 0.055], ["Se", 0.8399, 0.3754, 0.993], ["Se", 0.8408, 0.375, 0.1185], ["W", 0.3422, 0.0417, 0.0564], ["Se", 0.0061, 0.7117, 0.9938], ["Se", 0.0079, 0.7082, 0.1194], ["W", 0.1738, 0.2095, 0.0564], ["Se", 0.8414, 0.8757, 0.9934], ["Se", 0.839, 0.875, 0.1195], ["W", 0.3408, 0.542, 0.0552], ["Se", 0.0073, 0.2079, 0.9929], ["Se", 0.0073, 0.2094, 0.1191], ["W", 0.5078, 0.8742, 0.055], ["Se", 0.1736, 0.5416, 0.9924], ["Se", 0.1733, 0.542, 0.1176], ["W", 0.5075, 0.3746, 0.0556], ["Se", 0.1738, 0.0411, 0.9953], ["Se", 0.1754, 0.0431, 0.1195], ["W", 0.674, 0.7086, 0.0558], ["Se", 0.3403, 0.3743, 0.9928], ["Se", 0.3417, 0.3764, 0.1182], ["W", 0.8412, 0.0422, 0.0561], ["Se", 0.5081, 0.708, 0.9923], ["Se", 0.5067, 0.7079, 0.1183], ["W", 0.6736, 0.2084, 0.0558], ["Se", 0.3407, 0.8752, 0.9925], ["Se", 0.341, 0.8724, 0.1176], ["W", 0.8411, 0.5425, 0.056], ["Se", 0.5072, 0.2078, 0.9929], ["Se", 0.5076, 0.2085, 0.1191], ["W", 0.0061, 0.8752, 0.0574], ["Se", 0.6745, 0.5419, 0.9929], ["Se", 0.6737, 0.5416, 0.1186], ["W", 0.0068, 0.3746, 0.0554], ["Se", 0.6752, 0.0424, 0.9928], ["Se", 0.673, 0.0411, 0.1185], ["O", 0.6327, 0.5548, 0.5724], ["O", 0.7784, 0.5898, 0.4822], ["Nb", 0.4114, 0.3781, 0.4347], ["Nb", 0.4113, 0.1717, 0.5266], ["O", 0.0586, 0.5075, 0.5016], ["O", 0.5088, 0.9775, 0.2977], ["O", 0.6546, 0.9338, 0.7417], ["O", 0.2533, 0.2842, 0.8269], ["O", 0.2562, 0.2453, 0.7148], ["Nb", 0.6015, 0.2267, 0.6455], ["O", 0.0162, 0.7695, 0.5501], ["O", 0.1314, 0.2874, 0.6297], ["O", 0.5969, 0.4712, 0.407], ["O", 0.5266, 0.3408, 0.4888], ["O", 0.8527, 0.7366, 0.392], ["O", 0.2163, 0.2489, 0.2331], ["Nb", 0.2064, 0.6006, 0.7405], ["O", 0.5446, 0.2135, 0.5783], ["O", 0.945, 0.6134, 0.3243], ["O", 0.1139, 0.5274, 0.3978], ["O", 0.1446, 0.4198, 0.7822], ["Nb", 0.2546, 0.6594, 0.6193], ["O", 0.8586, 0.4779, 0.8121], ["O", 0.1079, 0.6096, 0.7978], ["Nb", 0.7289, 0.9109, 0.5425], ["O", 0.8064, 0.3015, 0.6252], ["O", 0.5284, 0.5688, 0.4797], ["O", 0.0215, 0.1595, 0.4227], ["Nb", 0.9852, 0.8011, 0.3341], ["O", 0.3139, 0.4365, 0.3074], ["O", 0.7505, 0.8259, 0.4746], ["O", 0.8303, 0.8085, 0.5677], ["O", 0.2697, 0.7596, 0.57], ["Nb", 0.8116, 0.6357, 0.5508], ["O", 0.4511, 0.0665, 0.4884], ["Nb", 0.9272, 0.3998, 0.546], ["O", 0.7619, 0.0028, 0.6041], ["O", 0.7607, 0.6202, 0.7416], ["O", 0.0746, 0.97, 0.4777], ["Nb", 0.2291, 0.5571, 0.4606], ["O", 0.2424, 0.0545, 0.5565], ["O", 0.3059, 0.7501, 0.2491], ["O", 0.425, 0.1737, 0.6687], ["O", 0.287, 0.2186, 0.4778], ["O", 0.0077, 0.583, 0.8985], ["O", 0.3244, 0.9867, 0.2155], ["Nb", 0.8443, 0.0361, 0.7398], ["Nb", 0.0556, 0.9442, 0.8267], ["O", 0.9725, 0.4492, 0.7174], ["Nb", 0.7036, 0.3929, 0.4463], ["O", 0.8844, 0.2939, 0.3382], ["O", 0.953, 0.0036, 0.79], ["O", 0.8636, 0.1923, 0.7764], ["O", 0.3054, 0.2443, 0.3854], ["O", 0.5975, 0.0788, 0.675], ["O", 0.1766, 0.6805, 0.6842], ["O", 0.4292, 0.8034, 0.655], ["O", 0.9143, 0.1299, 0.6819], ["Nb", 0.3318, 0.9788, 0.2796], ["O", 0.0566, 0.1783, 0.3237], ["Nb", 0.701, 0.687, 0.4309], ["O", 0.3144, 0.4653, 0.4238], ["O", 0.0405, 0.0253, 0.6147], ["Nb", 0.9541, 0.3741, 0.8018], ["Nb", 0.488, 0.9048, 0.7112], ["Nb", 0.959, 0.1293, 0.608], ["O", 0.3353, 0.7269, 0.4585], ["O", 0.1044, 0.0637, 0.8819], ["O", 0.6047, 0.2233, 0.4169], ["O", 0.958, 0.2608, 0.558], ["O", 0.8503, 0.4611, 0.4048], ["O", 0.2721, 0.4897, 0.7044], ["O", 0.6043, 0.7314, 0.384], ["O", 0.0914, 0.972, 0.3751], ["Nb", 0.9049, 0.1515, 0.3643], ["O", 0.9013, 0.8369, 0.2886], ["O", 0.2178, 0.0467, 0.7869], ["O", 0.6147, 0.8022, 0.2782], ["O", 0.564, 0.7467, 0.557], ["O", 0.5282, 0.299, 0.7616], ["O", 0.3564, 0.5622, 0.6119], ["O", 0.1006, 0.5003, 0.2935], ["O", 0.3774, 0.9739, 0.7321], ["O", 0.2951, 0.5052, 0.5188], ["O", 0.7675, 0.9936, 0.3427], ["O", 0.1286, 0.9385, 0.692], ["O", 0.3746, 0.7418, 0.7564], ["O", 0.7907, 0.1458, 0.4239], ["Nb", 0.9822, 0.4849, 0.3509], ["Nb", 0.9064, 0.4743, 0.6582], ["O", 0.0131, 0.7848, 0.7718], ["O", 0.5393, 0.9402, 0.3989], ["Nb", 0.5615, 0.8374, 0.3418], ["O", 0.9718, 0.3503, 0.8649], ["O", 0.6544, 0.0008, 0.5067], ["O", 0.8508, 0.88, 0.7038], ["Nb", 0.5898, 0.4561, 0.7321], ["O", 0.3835, 0.7015, 0.3353], ["O", 0.9339, 0.0398, 0.5366], ["O", 0.3789, 0.3667, 0.5815], ["Nb", 0.2813, 0.5807, 0.2799], ["Nb", 0.9204, 0.7678, 0.7124], ["O", 0.8519, 0.5082, 0.5787], ["O", 0.0592, 0.5076, 0.6109], ["O", 0.4639, 0.4991, 0.772], ["Nb", 0.4694, 0.5567, 0.5471], ["Nb", 0.6163, 0.071, 0.4466], ["O", 0.3076, 0.525, 0.2162], ["Nb", 0.2385, 0.248, 0.2974], ["Nb", 0.2797, 0.0697, 0.7194], ["Nb", 0.3142, 0.39, 0.6435], ["O", 0.1624, 0.8437, 0.8506], ["Nb", 0.9842, 0.6516, 0.8385], ["Nb", 0.2838, 0.3727, 0.7667], ["O", 0.7026, 0.4008, 0.6805], ["O", 0.4893, 0.4489, 0.6751], ["O", 0.3309, 0.139, 0.2984], ["Nb", 0.1415, 0.0987, 0.4252], ["Nb", 0.0447, 0.9431, 0.5488], ["O", 0.9216, 0.7721, 0.8577], ["O", 0.7726, 0.3311, 0.5007], ["O", 0.9196, 0.653, 0.6607], ["O", 0.1645, 0.8519, 0.3067], ["H", 0.7085, 0.8288, 0.2713], ["H", 0.5543, 0.9853, 0.266], ["H", 0.2952, 0.7644, 0.214], ["H", 0.2887, 0.431, 0.2131], ["H", 0.2018, 0.2231, 0.8546], ["H", 0.1282, 0.0548, 0.9167], ["H", 0.2459, 0.8672, 0.8335], ["H", 0.9983, 0.4919, 0.8983]]}, "definitions": "The barrier for holes is the channel's valence edge less the insulator's, and that for electrons is the insulator's conduction edge less the channel's. By our own rule, the glass's valence edge passes over one filled level for every 20 anions, which in oxides usually puts it 0.2 to 0.7 eV under the highest, and with nitrogen can put it further. Its conduction edge passes over up to as many empty levels that are spread over fewer than ten atoms.", "run_times": ["r²SCAN and HSE06 on the channel in our DFT code, 2 runs (3 to 12 atoms): 24 to 45 s each on 16 vCPUs (AMD EPYC, Intel Xeon).", "melt, quench and vibrations of the glass with PET-MAD, 6 runs (98 atoms): 1,696 to 1,790 s each on 4 vCPUs (Intel Xeon).", "r²SCAN relaxation of the glass in our DFT code, 6 runs (98 atoms): 217 to 749 s each on 16 vCPUs (AMD EPYC, Intel Xeon).", "levels of the glass in our DFT code, once with HSE06 and twice with dielectric-dependent PBE0, 6 runs (98 atoms): 242 to 459 s each on 16 vCPUs (AMD EPYC).", "melt and quench of the film with PET-MAD, 16 runs (131 atoms): 1,383 to 2,954 s each on 4 vCPUs (AMD EPYC, Intel Xeon).", "relaxation of the sheet on the film with PET-MAD and D3, 16 runs (167 atoms): 386 to 960 s each on 4 vCPUs (AMD EPYC, Intel Xeon).", "r²SCAN+rVV10 relaxation of the stack in our DFT code, 16 runs (167 atoms): 91 to 175 s each on 16 vCPUs (AMD EPYC, Intel Xeon)."]}